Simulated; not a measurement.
{"series": "Capture at the levels of Sb_Si–Si_i in silicon", "what_changes": "the charge", "about": "These values are gathered from the members' own records, and the series may have further members that aren't given here. A pair of members is compared in the methods that have both. The methods disagree on it if two put it in opposite orders, each by more than any stated margin, and it's otherwise too close to tell if one is within that margin. Signs are counted likewise. A percentage is null where the mean size is within the margin. Agreement between methods doesn't show that they're right.", "quantities": [{"quantity": "the level above the valence band, in eV", "methods_and_checks": ["DFT, in supercells of 120 to 224 sites, with the screened hybrid HSE06, r²SCAN with 1/ε∞ of exact exchange (DD-r²SCAN), the middle-range hybrid HISS and plain r²SCAN. Each has its own band edges and its own curves, along the line between the two charges' minima. A small v is a vacancy. HSE06's levels passed their lab check, missing 55 measured ones, mostly in Si, Ge and GaN, by 0.13 eV on average (10% of the gap), while HISS's and r²SCAN's failed it. HSE06's differences within a host missed by 0.14 eV, nearly their own mean size, its only three in oxides were about 0.4 eV too shallow, and no gate oxide or silicon nitride was checked."], "members": [{"member": "(+3/+2)", "note": "Its own record has further notes.", "HSE06": 0.29, "DD-r²SCAN": 0.21, "HISS": 0.42, "r²SCAN": 0.03}, {"member": "(0/-1)", "note": "Its own record has further notes. In Sb_Si–Si_i(0), Sb has left its site. In Sb_Si–Si_i(-1), Sb has left its site.", "HSE06": 0.83, "DD-r²SCAN": 0.81, "HISS": 1.06, "r²SCAN": 0.57}], "agreement": {"margin": 0.03, "all methods": {"on_each_member's_sign": {"agree": 1, "disagree": 0, "too_close_to_tell": 1}, "on_each_pair's_order": {"agree": 1, "disagree": 0}}, "DD-r²SCAN against HSE06": {"on_each_member's_sign": {"agree": 2, "disagree": 0}, "on_each_pair's_order": {"agree": 1, "disagree": 0}, "mean_difference": -0.05, "mean_absolute_difference_as_percent_of_the_mean_size": 8.9, "mean_absolute_difference_in_changes_between_members_as_percent_of_their_mean_size": 11.1}, "HISS against HSE06": {"on_each_member's_sign": {"agree": 2, "disagree": 0}, "on_each_pair's_order": {"agree": 1, "disagree": 0}, "mean_difference": 0.18, "mean_absolute_difference_as_percent_of_the_mean_size": 32.1, "mean_absolute_difference_in_changes_between_members_as_percent_of_their_mean_size": 18.5}, "r²SCAN against HSE06": {"on_each_member's_sign": {"agree": 1, "disagree": 0, "too_close_to_tell": 1}, "on_each_pair's_order": {"agree": 1, "disagree": 0}, "mean_difference": -0.26, "mean_absolute_difference_as_percent_of_the_mean_size": 46.4, "mean_absolute_difference_in_changes_between_members_as_percent_of_their_mean_size": 0.0}}}, {"quantity": "the mean of the two charges' relaxation energies, in eV", "methods_and_checks": ["DFT, in supercells of 120 to 224 sites, with the screened hybrid HSE06, r²SCAN with 1/ε∞ of exact exchange (DD-r²SCAN), the middle-range hybrid HISS and plain r²SCAN. Each has its own band edges and its own curves, along the line between the two charges' minima. A small v is a vacancy. These missed their lab check: 20 in HSE06, mostly in GaN, were too large by 0.17 eV on average (53% of their mean), as an offset and not a factor, though changes within a host were good to 28%."], "members": [{"member": "(+3/+2)", "note": "Its own record has further notes.", "HSE06": 0.26, "DD-r²SCAN": 0.3, "HISS": 0.32, "r²SCAN": 0.27}, {"member": "(0/-1)", "note": "Its own record has further notes. In Sb_Si–Si_i(0), Sb has left its site. In Sb_Si–Si_i(-1), Sb has left its site.", "HSE06": 0.04, "DD-r²SCAN": 0.04, "HISS": 0.05, "r²SCAN": 0.03}], "agreement": {"margin": 0.03, "all methods": {"on_each_member's_sign": {"agree": 1, "disagree": 0, "too_close_to_tell": 1}, "on_each_pair's_order": {"agree": 1, "disagree": 0}}, "DD-r²SCAN against HSE06": {"on_each_member's_sign": {"agree": 2, "disagree": 0}, "on_each_pair's_order": {"agree": 1, "disagree": 0}, "mean_difference": 0.02, "mean_absolute_difference_as_percent_of_the_mean_size": 13.3, "mean_absolute_difference_in_changes_between_members_as_percent_of_their_mean_size": 18.2}, "HISS against HSE06": {"on_each_member's_sign": {"agree": 2, "disagree": 0}, "on_each_pair's_order": {"agree": 1, "disagree": 0}, "mean_difference": 0.035, "mean_absolute_difference_as_percent_of_the_mean_size": 23.3, "mean_absolute_difference_in_changes_between_members_as_percent_of_their_mean_size": 22.7}, "r²SCAN against HSE06": {"on_each_member's_sign": {"agree": 1, "disagree": 0, "too_close_to_tell": 1}, "on_each_pair's_order": {"agree": 1, "disagree": 0}, "mean_difference": 0.0, "mean_absolute_difference_as_percent_of_the_mean_size": 6.7, "mean_absolute_difference_in_changes_between_members_as_percent_of_their_mean_size": 9.1}}}]}